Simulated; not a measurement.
{"film": "amorphous In–Zn oxide (In:Zn = 1:5)", "defect": "one H in an oxygen vacancy", "method": "Plane-wave PAW DFT in VASP 6.6.1, with the potentials In_d, Ga_d_GW, Zn, O and H, at 450 eV, in a periodic amorphous cell of about 72 metal atoms, made self-consistent at the one k-point (¼, ¼, ¼). Each run begins with a rough one in PBEsol, which in a charged cell gives a BRMIX warning, as it starts from neutral atoms. Every run is a single point at a structure that r²SCAN relaxed in our DFT code, in a cell that a learned potential had quenched. A defect's structure is a minimum from a search about one site. It needn't be the lowest there, nor its charge the stable one. The cell has one defect for about 100 O, and a uniform background cancels any charge. Its O are matched to the perfect film's by the least movement, which also names any vacant site, and a distance from the defect is from the nearest of that site and its H. r²SCAN and LAK are meta-GGAs, and HSE06 is a screened hybrid. A quadrupole coupling, as NMR sees it, is C_Q = eQV_zz/h, where V_zz is the largest principal value in size of the electric field gradient at the nucleus, with the atoms at rest and no spin. η is that tensor's asymmetry, from 0 to 1, and near 1 the sign of C_Q means little. Q is 2.85783 for ²H, −25.58 for ¹⁷O, 772 for ¹¹⁵In, 107 for ⁷¹Ga and 122 for ⁶⁷Zn, in mb (Pyykkö, Mol. Phys. 116, 1328, 2018), the last good to 8%. The cores are frozen, so their polarisation is left out. The atoms described are any H, any hydroxyl's O, the nearest metal to any H on metal and, where electrons are trapped, the nearby metal or pair of metals whose spheres gain most s electrons in r²SCAN. Beside an H, those must also match the metals that hold the electrons in our DFT code. If that leaves no O or no metal, the most changed one is added, which is that within 4 Å whose 1s level the defect moves most, up or down. In, Ga and Zn count as bonded to O within 2.65, 2.35 and 2.5 Å, and to H within 2.45, 2.2 and 2.25, and H to O within 1.3.", "film's_making": "The film is modelled by 6 cubic, periodic and stoichiometric cells of 150 atoms, with no surface and no hydrogen of their own. A learned potential cooled each from a melt, at 30 K/ps from 1,900 to 700 K, at no pressure. Most compositions were cooled more slowly, but those like this one then tend to crystallise. 2 more of this film's cells were dropped for beginning to crystallise. r²SCAN relaxed the cells to zero pressure, though a cube keeps a shear stress of about 1 GPa, and aged them: it put a vacancy (neutral, and +2) or a proton at each O, or a hydride beside each metal atom, relaxed, undid that and relaxed again, and kept any form that was over 0.04 eV lower with no O–O or metal–metal bond. A wider search can still find lower ones. A sputtered or ALD film isn't made so, and its structure may differ.", "known_errors": "Against PySCF's r²SCAN with all electrons in 11 small molecules, the gradients at In, Ga and Zn were on average 10 to 12% too small with the usual potentials, and 2 to 4% with semicore ones, which free the next s and p shells. With either they were about 4% too small at O, and 3% too large at H. In four cells of amorphous InGaZnO₄, semicore potentials raised In's by 10%, Ga's by 9% and Zn's by 4%. No value here is corrected for that. In five defects' cells with the usual potentials, a cutoff of 600 eV or four k-points moved an element's in r²SCAN by under 1% on average. No larger cell was tried, and no second code has repeated a film.", "lab_check": "Against seven measured couplings of Zn, Ga and O in crystalline oxides and hydroxides, r²SCAN's median miss was 20%, which misses our bar of 15%, LAK's 20% and HSE06's 18%. r²SCAN's were 20 to 26% too small at three Ga, 43% at the one Zn, and up to 17% too large at three O. With semicore potentials, which we tried afterwards, its median miss was 18%. We found none at In or H, or in a film.", "series": "Quadrupole couplings: single H atoms in oxygen vacancies in amorphous In–Zn oxide (In:Zn = 1:5)", "cell": {"name": "cell 3, site 145", "atoms_with_no_defect": "In12 Zn60 O78", "side_Å": 12.24, "film's_density_g/cm³": 5.92}, "charge": "−1", "hydrogen_is": "H on metal", "metals_about_the_vacant_site_in_the_perfect_film": "InZn3", "atoms_within_4_Å_of_the_defect_or_described_below,_by_their_numbers_in_this_cell,_xyz_in_Å": "the vacant site: 0.70 -0.19 0.33; H 149: 0.00 0.00 0.00; Zn 68: -0.53 -1.62 0.35; Zn 53: 1.11 1.05 1.83; Zn 66: 2.58 -0.67 1.21; In 10: 0.57 0.90 -2.00; Zn 60: -2.11 0.98 -0.38; O 106: -1.50 0.75 -2.18; O 144: 3.23 -1.42 -0.47; O 146: 0.79 -1.31 -2.53; O 84: 0.70 -3.15 0.11; O 117: -2.19 -1.90 -0.68; O 111: -0.65 -1.93 2.38; O 96: -2.69 0.29 1.42; O 125: -0.31 1.24 3.04; O 75: 1.45 2.88 1.10; Zn 32: -1.58 -0.25 2.89; O 79: 0.37 2.98 -1.65; Zn 50: 3.57 1.54 1.36; Zn 61: 2.79 -1.13 -2.33; O 114: -2.06 2.84 0.26; O 104: 2.83 -2.39 2.11; Zn 34: 1.08 -2.90 2.77; Zn 19: 2.82 -3.17 0.16; Zn 69: 0.51 -3.12 -1.89; O 90: 2.63 0.90 -2.60; In 6: -0.21 3.84 0.22; In 4: -2.85 -0.87 -2.58; Zn 49: -3.72 -1.18 0.57; O 74: -3.83 0.17 -0.97", "about_this_form": ["Its H is bonded as at charge +1, and metals nearby trap the two further electrons. Except in Ga-rich films with no In, such forms nearly always lie over their site's form at +1 in HSE06, even with the Fermi level at the conduction edge."], "nuclei": [{"nucleus": "²H of atom 149", "is": "an H on metal", "neighbours_(and_how_many_O_each_metal_has)": "Zn at 1.74 Å (3 O), In at 2.27 Å (5 O); nearest O at 2.75 and 2.96 Å", "C_Q_MHz": {"r²SCAN": 0.034, "LAK": 0.035, "HSE06": 0.036}, "η": {"r²SCAN": 0.22, "LAK": 0.23, "HSE06": 0.21}}, {"nucleus": "¹⁷O of atom 104", "is": "the most changed O within 4 Å", "neighbours_(and_how_many_O_each_metal_has)": "Zn at 1.94 Å (4 O), Zn at 1.95 Å (3 O), Zn at 2.02 Å (4 O), Zn at 2.11 Å (4 O)", "from_the_defect_Å": 3.54, "in_the_perfect_film": "Zn at 1.93 Å (4 O), Zn at 1.94 Å (4 O), Zn at 1.97 Å (4 O), Zn at 2.49 Å (5 O)", "moved_from_there_Å": 0.35, "in_the_perfect_film_in_r²SCAN": {"C_Q_MHz": 3.43, "η": 0.29}, "C_Q_MHz": {"r²SCAN": -2.08, "LAK": -1.98, "HSE06": -2.16}, "η": {"r²SCAN": 0.77, "LAK": 0.81, "HSE06": 0.69}}, {"nucleus": "⁶⁷Zn of atom 68", "is": "the nearest metal to an H on metal", "neighbours": "O at 1.98, 1.98 and 2.05 Å; H at 1.74 Å; nearest metal Zn at 2.89 Å", "from_the_defect_Å": 1.74, "in_the_perfect_film": "O at 1.94, 2.01, 2.05 and 2.05 Å; nearest metal Zn at 2.70 Å", "moved_from_there_Å": 0.26, "in_the_perfect_film_in_r²SCAN": {"C_Q_MHz": -15.9, "η": 0.26}, "C_Q_MHz": {"r²SCAN": -11.3, "LAK": -11.6, "HSE06": -11.7}, "η": {"r²SCAN": 0.91, "LAK": 0.92, "HSE06": 0.93}}, {"nucleus": "⁶⁷Zn of atom 53", "is": "a metal with a share of the trapped electrons", "neighbours": "O at 1.87 and 2.00 Å; nearest metal Zn at 2.35 Å", "from_the_defect_Å": 1.99, "in_the_perfect_film": "O at 1.91, 2.02, 2.05 and 2.08 Å; nearest metal Zn at 2.70 Å", "moved_from_there_Å": 0.42, "s_electrons_gained_in_r²SCAN": 0.14, "in_the_perfect_film_in_r²SCAN": {"C_Q_MHz": 14.7, "η": 0.9}, "C_Q_MHz": {"r²SCAN": 41.5, "LAK": 42.5, "HSE06": 42.9}, "η": {"r²SCAN": 0.8, "LAK": 0.79, "HSE06": 0.84}}, {"nucleus": "⁶⁷Zn of atom 66", "is": "a metal with a share of the trapped electrons", "neighbours": "O at 1.95, 1.95 and 2.25 Å; nearest metal Zn at 2.35 Å", "from_the_defect_Å": 2.14, "in_the_perfect_film": "O at 1.91, 1.93, 2.03 and 2.04 Å; nearest metal Zn at 2.70 Å", "moved_from_there_Å": 1.39, "s_electrons_gained_in_r²SCAN": 0.11, "in_the_perfect_film_in_r²SCAN": {"C_Q_MHz": 21.5, "η": 0.3}, "C_Q_MHz": {"r²SCAN": 31.9, "LAK": 32.6, "HSE06": 33.2}, "η": {"r²SCAN": 0.81, "LAK": 0.83, "HSE06": 0.85}}], "other_atoms_within_4_Å": {"columns": "the atom (and its neighbours), its distance from the defect in Å, C_Q in MHz in the perfect film in r²SCAN, the same here in r²SCAN, LAK and HSE06, and η here in r²SCAN", "rows": ["In 10 (5 O and 1 H, was 6 O) 2.27 122 219 218 233 0.62", "Zn 60 (4 O) 2.35 33.9 29.6 30.1 29.9 0.60", "O 106 (In2Zn2) 2.75 -2.00 1.89 1.67 2.04 0.78", "O 144 (Zn4) 2.92 -1.25 0.59 0.51 0.69 0.39", "O 146 (InZn3) 2.96 2.11 2.63 2.50 2.68 0.27", "O 84 (Zn4) 2.97 -2.26 -1.84 -1.82 -1.88 0.47", "O 117 (InZn3) 2.98 -2.40 -2.14 -2.06 -2.17 0.55", "O 111 (InZn3) 3.00 2.27 2.44 2.26 2.58 0.33", "O 96 (Zn4) 3.05 -1.63 -1.81 -1.72 -1.86 0.63", "O 125 (Zn4) 3.23 2.67 3.03 2.86 3.11 0.34", "O 75 (InZn3, was InZn4) 3.25 -3.96 -2.12 -1.97 -2.25 0.76", "Zn 32 (4 O) 3.31 -9.5 8.8 9.1 9.0 0.73", "O 79 (In2Zn) 3.42 5.38 5.37 5.00 5.61 0.15", "Zn 50 (3 O, was 4 O) 3.51 17.1 13.4 13.8 13.6 0.81", "Zn 61 (4 O) 3.51 14.7 19.0 19.4 19.4 0.58", "O 114 (InZn3) 3.52 3.00 -3.21 -3.02 -3.42 0.89", "Zn 34 (4 O) 3.66 10.5 -11.7 -12.0 -12.2 0.91", "Zn 19 (4 O) 3.66 -21.1 -33.7 -34.0 -35.1 0.15", "Zn 69 (4 O) 3.68 -13.5 -10.4 -10.5 -10.8 0.82", "O 90 (In2Zn2) 3.68 2.19 -1.92 -1.87 -1.99 0.85", "In 6 (5 O) 3.85 -166 -41 -41 -43 0.41", "In 4 (6 O) 3.94 175 203 200 213 0.69", "Zn 49 (5 O) 3.95 19.0 18.9 19.3 19.1 0.70", "O 74 (InZn3) 3.96 1.28 1.72 1.63 1.82 0.41"]}, "run_times": ["r²SCAN ground state, with core levels and field gradients, in VASP, 2 runs (150 atoms): 383 to 626 s each on 16 vCPUs (AMD EPYC, Intel Xeon).", "LAK ground state, with core levels and field gradients, in VASP (150 atoms): 394 s on 16 vCPUs (AMD EPYC).", "HSE06 ground state, with core levels and field gradients, in VASP (150 atoms): 2,291 s on 16 vCPUs (AMD EPYC)."]}